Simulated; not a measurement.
{"formula": "C10H14MgN4O8", "space_group": "P-1", "property": "spin–orbit splittings at the band edges", "method": {"name": "r²SCAN with spin–orbit coupling", "program": "dft", "known_error": "In our tests on 11 semiconductors with no atom heavier than tellurium, r²SCAN's split-off energies were typically 5% under the measured ones (in Carrier and Wei, arXiv:cond-mat/0403409), while its gaps are usually too narrow, and its spin splittings have had only one test against measurement (Sakano et al., arXiv:1205.3005)."}, "notes": ["The bands, and so the gap, were made self-consistent with spin–orbit coupling, with no atom moved.", "The crystal has an inversion, which with time reversal keeps every level twofold, so no band's spins are split.", "Coordinates of k are in the reciprocal axes of the conventional cell.", "The remaining notes are on the crystal's structure and ground state.", "In a crystal of molecules, the gap in r²SCAN+rVV10 was typically 35 to 45% narrower than by G₀W₀ in our tests."], "values": {"r²SCAN_gap_without_the_coupling_eV": 3.5, "r²SCAN_gap_with_the_coupling_eV": 3.5, "valence_top_at": "zone-boundary point k = (0, 0.5, 0)", "conduction_bottom_at": "zone-boundary point k = (0, 0, 0.5)", "valence_spin_splitting_meV": 0, "valence_spin_splitting_coefficient_α_eV_Å": 0, "conduction_spin_splitting_meV": 0, "conduction_spin_splitting_coefficient_α_eV_Å": 0}, "structure": {"cell": {"a": 5.192, "b": 7.121, "c": 9.524, "alpha": 80.86, "beta": 90.61, "gamma": 73.73}, "sites": [["Mg", "1a", 0, 0, 0], ["C", "2i", 0.1103, 0.1699, 0.7231], ["C", "2i", 0.1605, 0.6906, 0.2543], ["C", "2i", 0.2868, 0.5185, 0.3494], ["C", "2i", 0.3601, 0.5237, 0.809], ["C", "2i", 0.4662, 0.5934, 0.6843], ["O", "2i", 0.1726, 0.1898, 0.086], ["O", "2i", 0.2091, 0.0265, 0.8216], ["O", "2i", 0.2172, 0.2102, 0.609], ["O", "2i", 0.2616, 0.0314, 0.3656], ["N", "2i", 0.2711, 0.7462, 0.135], ["N", "2i", 0.4893, 0.3576, 0.8963], ["H", "2i", 0.1668, 0.603, 0.843], ["H", "2i", 0.1929, 0.4743, 0.4451], ["H", "2i", 0.2334, 0.143, 0.1871], ["H", "2i", 0.2296, 0.0982, 0.448], ["H", "2i", 0.3114, 0.2381, 0.0348], ["H", "2i", 0.3554, 0.731, 0.6173], ["H", "2i", 0.4498, 0.9492, 0.3771]], "relaxed_in": "r²SCAN+rVV10", "starting_structure": "a measured one from the Crystallography Open Database"}, "ground_state": {"method": "r²SCAN+rVV10", "program": "dft", "energy_above_hull_meV_per_atom": 213, "magnetic_order": "none"}, "notes_on_the_results": {"notes": ["Without the coupling, neither edge is a threefold level that lies clear of the other bands, so no split-off energy is given.", "The remaining notes are on the crystal's structure and ground state.", "Its volume ends 7% smaller than in the measured structure from which it began. The calculation leaves out thermal and zero-point expansion."]}, "run_times": {"this_property": ["r²SCAN single point, 2 runs (37 atoms): 6 s (36 k-points) and 13 s (120 k-points) on 16 vCPUs.", "r²SCAN single point with band energies, 2 runs (37 atoms, 36 k-points): 11 s (bands at 61 k-points) and 16 s (bands at 110 k-points) on 16 vCPUs (AMD EPYC).", "r²SCAN+SOC single point with band energies (37 atoms, 36 k-points, with a search for the band edges over many further k-points): 14 s on 16 vCPUs (AMD EPYC).", "Together these used 16 vCPU-minutes."]}}